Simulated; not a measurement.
{"formula": "Mn7F18", "space_group": "P-1", "property": "Bader charges", "method": {"name": "r²SCAN+U (U = 1.7 eV on Mn), with Bader's analysis of the density", "program": "our DFT code", "known_error": "In our tests on over 100 crystals, our DFT code's and VASP's mean charges of an element differed by 0.01 e in the median, and by about 0.3 e at most, in perchlorates, where our DFT code's match a calculation with all the electrons."}, "notes": ["Sites are numbered by element in the order of the structure's list, and are given only where an element's atoms differ by 0.05 e or more.", "A Bader charge is not an oxidation state: in a salt it's usually smaller, and in an alloy it also counts how the atoms share the space.", "Our own script averages the atoms' charges, and gives any maximum of the density on a bond between two like atoms of a non-metal or metalloid to those atoms.", "The remaining notes are on the crystal's structure and ground state.", "In our tests on five chlorides and bromides, the gap in r²SCAN with a U was up to 1.5 eV too narrow. We have tested no fluoride, whose gap may be several eV too narrow.", "r²SCAN+U can choose the wrong magnetic order, or give one to a crystal that really has none."], "structure": {"cell": {"a": 7.083, "b": 7.427, "c": 7.994, "alpha": 93.86, "beta": 95.03, "gamma": 115.08}, "sites": [["Mn", "1a", 0, 0, 0], ["Mn", "2i", 0.1699, 0.3757, 0.7009], ["Mn", "2i", 0.2018, 0.8816, 0.6868], ["Mn", "2i", 0.3952, 0.2855, 0.3828], ["F", "2i", 0.0737, 0.2428, 0.9136], ["F", "2i", 0.0805, 0.7784, 0.4358], ["F", "2i", 0.1087, 0.1417, 0.2616], ["F", "2i", 0.0984, 0.5867, 0.7344], ["F", "2i", 0.2442, -0.0051, 0.9389], ["F", "2i", 0.2665, 0.1776, 0.6209], ["F", "2i", 0.3295, 0.5078, 0.4753], ["F", "2i", 0.4411, 0.5393, 0.7997], ["F", "2i", 0.4914, 0.9017, 0.6603]], "relaxed_in": "r²SCAN+U (U = 1.7 eV on Mn)", "starting_structure": "a calculated one from the Materials Project"}, "values": {"mean_charges_e": {"Mn": 1.9, "F": -0.74}, "charges_of_unlike_sites_e": {"Mn1": 2.03, "Mn2": 2.03, "Mn3": 1.74, "Mn4": 1.85, "F1": -0.72, "F2": -0.72, "F3": -0.79, "F4": -0.71, "F5": -0.71, "F6": -0.77, "F7": -0.76, "F8": -0.7, "F9": -0.75}, "mean_basin_volumes_Å3": {"Mn": 8.8, "F": 15.1}}, "ground_state": {"method": "r²SCAN+U", "program": "our DFT code", "energy_above_hull_meV_per_atom": 48, "magnetic_order": "ferromagnetic"}, "notes_on_the_results": {"notes": ["The basins leave out 11% of the cell, where the density is under 0.001 electrons per bohr³."]}, "run_times": {"this_property": ["Our DFT code, r²SCAN+U single point with Bader charges (25 atoms, 144 k-points, spin-polarised): 1.8 min on 16 vCPUs (AMD EPYC)."]}}